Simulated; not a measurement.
{"formula": "TlMnAs3S6", "space_group": "P31c", "property": "electronic permittivity and Born charges", "method": {"name": "HSE06 perturbation theory, with the ions held, on the structure from r²SCAN, in its magnetic order and averaged over that order's domains", "program": "dft", "known_error": "In our tests of HSE06 on 15 magnetic insulators, beside four in which it gave no value or didn't finish, the electronic permittivity was typically 6% from the measured one, and no crystal's mean error was much over 10%, except in two compounds of Eu, whose values were 20 and 51% too high."}, "notes": ["The indices and the reflectance, at normal incidence, hold well below the gap and above the vibrations, and the polarisability is by Clausius and Mossotti's relation. A single permittivity is a mean over directions, and the single index and the reflectance follow from the mean electronic permittivity. The principal indices are listed lowest first, and the birefringence is their spread.", "Tensors have x along a and y in the plane of a and b, and a Born tensor is that of the atom at its site's listed position, with a row for each direction of the field. An element's sites are numbered in the structure's order.", "The structure's stability wasn't tested in HSE06.", "The values leave out spin–orbit coupling.", "The remaining notes are on the crystal's structure and ground state.", "r²SCAN can choose the wrong magnetic order, or give one to a crystal that really has none."], "caution": "Some of these results are doubtful; see the notes after them.", "values": {"electronic_permittivity": 6.05, "refractive_index": 2.46, "principal_refractive_indices": [2.316, 2.316, 2.725], "birefringence": 0.409, "reflectance_below_the_gap": 0.178, "electronic_polarisability_Å3_per_formula_unit": 40.7, "electronic_permittivity_tensor": [[5.36, 0, 0], [0, 5.36, 0], [0, 0, 7.43]], "born_charges_e": [{"site": "Tl", "mean": 2.04, "tensor": [[2.31, -0.41, 0], [0.41, 2.31, 0], [0, 0, 1.51]]}, {"site": "Mn", "mean": 2.42, "tensor": [[2.22, 0.02, 0], [-0.02, 2.22, 0], [0, 0, 2.83]]}, {"site": "As", "mean": 2.03, "tensor": [[0.96, -0.43, -0.05], [-0.2, 1.89, -0.01], [-0.11, 0, 3.23]]}, {"site": "S1", "mean": -1.7, "tensor": [[-1.03, -0.07, -0.23], [-0.17, -1.3, -0.22], [0.57, 0.23, -2.77]]}, {"site": "S2", "mean": -1.82, "tensor": [[-1.78, 0.52, -0.04], [0.67, -1.77, -0.03], [-0.28, -0.11, -1.9]]}]}, "structure": {"cell": {"a": 9.848, "c": 6.467}, "sites": [["Tl", "2b", "1/3", "2/3", 0], ["Mn", "2a", 0, 0, 0.2302], ["As", "6c", 0.0784, 0.3686, 0.4336], ["S", "6c", 0.0344, 0.4966, 0.7033], ["S", "6c", 0.1163, 0.2402, 0.9823]], "relaxed_in": "r²SCAN", "starting_structure": "a measured one from the Crystallography Open Database"}, "ground_state": {"method": "r²SCAN", "program": "dft", "energy_above_hull_meV_per_atom": 4, "magnetic_order": "antiferromagnetic"}, "notes_on_the_results": {"notes": ["Those differ slightly, which adds to the error of any difference between the runs, and can by itself fail a check.", "The field's first k-mesh was too coarse, so HSE06's response is from a finer one.", "The remaining notes are on the crystal's structure and ground state.", "Without a U, the gap in r²SCAN of a compound with moments on an open d shell can be several times too narrow."]}, "run_times": {"this_property": ["HSE06 single point (44 atoms, 6 k-points, spin-polarised): 69 s on 16 vCPUs (AMD EPYC).", "HSE06 DFPT permittivity and Born charges with their ground state (44 atoms, 6 k-points, spin-polarised): 1.8 h on 32 vCPUs (AMD EPYC).", "PBEsol+U single point, 2 runs (44 atoms, spin-polarised): 19 s (12 k-points) and 23 s (40 k-points) on 16 vCPUs (AMD EPYC).", "PBEsol+U single point with band energies, 4 runs (44 atoms, 40 k-points, spin-polarised): from 82 s (bands at 10 k-points) to 4.1 min (bands at 55 k-points) on 16 vCPUs (Intel Xeon), summing to 10 min.", "PBEsol+U DFPT permittivity and Born charges with their ground state (44 atoms, 6 k-points, spin-polarised): 20 min on 16 vCPUs (Intel Xeon).", "PBEsol+U DFPT permittivity and Born charges with their ground state (44 atoms, 16 k-points, further k-points of its own for the field's response, spin-polarised): 6.0 min on 16 vCPUs (Intel Xeon).", "HSE06 DFPT permittivity and Born charges with their ground state (44 atoms, 24 k-points, further k-points of its own for the field's response, spin-polarised): 2.4 h on 32 vCPUs (Intel Xeon).", "Together these used 145 vCPU-hours."]}}